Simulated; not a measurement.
{"property": "how strain changes a point defect's energies", "host": "germanium", "formula": "Ge", "defect": "Sb on a site of Ge paired with a vacancy of Ge", "symbol": "Sb_Ge–v_Ge", "method": "Plane-wave PAW DFT, in a supercell of 256 sites with one k-point away from Γ, Gaussian smearing of 0.01 eV and no symmetry, at 0 K and without vibrations, dispersion or spin–orbit coupling. Each charge starts from its own lowest site, structure and spin, which a search of many sites, rebonded shapes and random moves had found in r²SCAN and HSE06, without strain and with an older build. Other low shapes or spins were tried again here, and any that came lower was taken. HSE06 relaxed the atoms to 0.005 eV/Å without strain, and to 0.01 at each strain of the series. DD-r²SCAN and r²SCAN each moved the atoms again, without strain. Each method has its own lattice and elastic constants, and its cutoff's middle is 390 eV in HSE06, 450 eV in DD-r²SCAN and 450 eV in r²SCAN. DD-r²SCAN is a dielectric-dependent global hybrid on r²SCAN, whose 5.8% of exact exchange is the inverse of r²SCAN's optical permittivity. Each relaxed cell was searched for lower electronic states, with an open shell's net spin held. A strained one starts from the unstrained structure and magnetic order, so another form may come lower under strain. Dipoles come from the stress less the perfect supercell's, averaged over the defect's own symmetry. Charged formation energies have Kumagai and Oba's correction, with r²SCAN's static permittivity and its slope in the strain. Their dipoles take the band edge's own slope, in place of the program's estimated offset.", "known_error": "Against measurements, and as a share of their mean size, HSE06 missed the volumes of 12 dopants in Si, Ge, GaAs and diamond by 20% on average, the pressure shifts of 16 levels in Si, Ge, GaAs and InP by 19%, and the traceless dipoles of 6 defects in Si and diamond by 26%, with every clear sign right. Most of those levels' shifts are largely the band's own. No other host was checked, and so no oxide or nitride.", "definitions": "Strain and stress are positive in tension. The conventional cell's a lies along x and its b in the plane of x and y, and tensors are listed as xx, yy, zz, yz, xz and xy. The elastic dipole is minus the formation energy's slope in the strain, with the atoms' chemical potentials fixed. The relaxation volume is that energy's slope in the pressure, where 1 Å³ is 6.24 meV/GPa. It's the crystal's change of volume at a fixed number of sites. An atom's listed neighbours are only its nearest, and may leave out bonds that are over about a tenth longer. So these volumes and the series leave out the new site that a vacancy's atom may take elsewhere, which its formation volume and enthalpy would include. A charged defect's values depend on where its electrons go, and have the Fermi level tied to the valence band's top unless they name the conduction band. Where a strain splits either edge, dipoles and slopes take its mean, while the series takes the highest valence state and the lowest conduction one. Germanium's gap and conduction edge are taken at L, as in the real crystal, though a method can put Γ lower. Under biaxial strain the crystal is a film on the named plane with a free face, and under uniaxial stress a bar along the named direction with free sides, both by linear elasticity. Slopes are for the printed orientation under each equivalent plane or direction. The series takes at each sign the one that lowers the energy most, as if the defect could turn. Each charge is oriented and turned by itself, so the difference of two charges' printed slopes needn't be a level's.", "notes": ["In this host relaxation volumes, and the slopes that follow from them, depend on the supercell's size. In r²SCAN a larger supercell changed 9 of 13 tested states' relaxation volumes in this host by 12 to 36%.", "At the charge -1: Another spin lay close in the search, so the spin is uncertain.", "By the search it can also take the charge -3, at which it wasn't strained."], "host_crystal": {"space_group": "Fd-3m", "a_b_c_Å": {"HSE06": [5.686, 5.686, 5.686], "DD-r²SCAN": [5.667, 5.667, 5.667], "r²SCAN": [5.676, 5.676, 5.676]}, "volume_per_atom_Å3": {"HSE06": 22.98, "DD-r²SCAN": 22.75, "r²SCAN": 22.86}, "bulk_modulus_GPa": {"HSE06": 72, "DD-r²SCAN": 74, "r²SCAN": 72}, "elastic_constants_in_HSE06_GPa": {"C11": 128, "C12": 44, "C44": 68}, "band_gap_eV": {"HSE06": 0.74, "DD-r²SCAN": 0.67, "r²SCAN": 0.43}, "gap_under_pressure_meV_per_GPa": {"HSE06": 50.6, "DD-r²SCAN": 48.3, "r²SCAN": 46.5}, "dipole_to_add_per_unit_charge_for_the_conduction_band_in_HSE06_eV": [3.7, 3.7, 3.7, 0.0, 0.0, 0.0]}, "states": [{"charge": 0, "net_spin_μB": 1, "structure_in_HSE06": {"point_group_within_0.04_Å": "m", "in_words": "One Sb has 3 Ge at 2.65 to 2.67 Å, and lies 0.37 Å from a site of Ge, which in the perfect crystal has 4 neighbours at a mean 2.46 Å. A site of Ge, which in the perfect crystal has 4 neighbours at a mean 2.46 Å, is empty, with 1 Sb at 2.09 Å, 2 Ge at 2.12 Å and 1 Ge at 2.30 Å from its middle. The host's other largest moves are Ge by 0.41 Å and Ge by 0.41 Å. The largest moments, in μB, are 0.33 on Ge.", "nearest_atoms_Å": ["Sb -0.59 0.62 0.59", "Ge -0.51 -2.01 -1.75", "Ge 1.75 -2.01 0.51", "Ge 1.92 0.70 -1.93", "Ge -2.28 2.28 -0.59", "Ge 0.59 2.28 2.28", "Ge -2.26 -0.62 2.26"]}, "Bader_charges_and_volumes_in_HSE06": "Sb +0.03 e and 32.0 Å³", "elastic_dipole_eV": {"HSE06": [-6.7, 0.7, -6.7, 1.7, -6.6, -1.7], "DD-r²SCAN": [-6.0, 1.0, -6.0, 1.7, -6.1, -1.7], "r²SCAN": [-5.8, 0.3, -5.8, 1.7, -5.7, -1.7]}, "relaxation_volume_Å3": {"HSE06": -9.4, "DD-r²SCAN": -8.0, "r²SCAN": -8.4}, "slopes_of_the_formation_energy": {"meV_per_%_of_biaxial_strain": {"(0 0 1), (1 0 0)": {"HSE06": 13, "DD-r²SCAN": 8, "r²SCAN": 14}, "(0 1 0)": {"HSE06": 140, "DD-r²SCAN": 128, "r²SCAN": 119}}, "meV_per_%_of_strain_under_uniaxial_stress": {"[1 1 0], [0 1 -1]": {"HSE06": 23, "DD-r²SCAN": 21, "r²SCAN": 25}, "[1 -1 0], [0 1 1]": {"HSE06": -11, "DD-r²SCAN": -13, "r²SCAN": -11}, "[1 0 -1]": {"HSE06": 1, "DD-r²SCAN": 0, "r²SCAN": 0}, "[1 0 1]": {"HSE06": 136, "DD-r²SCAN": 125, "r²SCAN": 116}}}}, {"charge": -1, "net_spin_μB": 2, "structure_in_HSE06": {"point_group_within_0.04_Å": "3m", "in_words": "One Sb has 3 Ge at 2.66 Å, and lies 0.39 Å from a site of Ge, which in the perfect crystal has 4 neighbours at a mean 2.46 Å. A site of Ge, which in the perfect crystal has 4 neighbours at a mean 2.46 Å, is empty, with 1 Sb at 2.08 Å and 3 Ge at 2.13 to 2.14 Å from its middle. The host's other largest moves are Ge by 0.34 Å, Ge by 0.34 Å and Ge by 0.33 Å. The largest moments, in μB, are 0.23 on Ge, 0.23 on Ge and 0.23 on Ge.", "nearest_atoms_Å": ["Sb 0.60 0.60 -0.60", "Ge 0.57 -1.86 1.86", "Ge -1.86 -1.86 -0.58", "Ge -1.86 0.57 1.86", "Ge -0.60 2.27 -2.27", "Ge 2.27 -0.60 -2.27", "Ge 2.27 2.27 0.60"]}, "Bader_charges_and_volumes_in_HSE06": "Sb +0.07 e and 31.2 Å³", "elastic_dipole_eV": {"HSE06": [-4.0, -4.0, -4.0, -2.3, -2.3, 2.3], "DD-r²SCAN": [-3.7, -3.7, -3.7, -2.2, -2.2, 2.2], "r²SCAN": [-3.8, -3.8, -3.8, -2.1, -2.1, 2.1]}, "relaxation_volume_Å3": {"HSE06": -8.9, "DD-r²SCAN": -8.0, "r²SCAN": -8.5}, "relaxation_volume_with_the_Fermi_level_at_the_conduction_band_Å3": {"HSE06": -17.0, "DD-r²SCAN": -15.7, "r²SCAN": -15.9}, "slopes_of_the_formation_energy": {"meV_per_%_of_biaxial_strain": {"(0 0 1), (0 1 0), (1 0 0)": {"HSE06": 53, "DD-r²SCAN": 48, "r²SCAN": 49}}, "meV_per_%_of_strain_under_uniaxial_stress": {"[1 1 0], [1 0 -1], [0 1 -1]": {"HSE06": 2, "DD-r²SCAN": 1, "r²SCAN": 2}, "[1 -1 0], [0 1 1], [1 0 1]": {"HSE06": 50, "DD-r²SCAN": 46, "r²SCAN": 46}}}}, {"charge": -2, "net_spin_μB": 1, "structure_in_HSE06": {"point_group_within_0.04_Å": "m", "in_words": "One Sb has 3 Ge at 2.66 Å, and lies 0.42 Å from a site of Ge, which in the perfect crystal has 4 neighbours at a mean 2.46 Å. A site of Ge, which in the perfect crystal has 4 neighbours at a mean 2.46 Å, is empty, with 3 Ge at 2.04 to 2.07 Å and 1 Sb at 2.05 Å from its middle. The host's other largest moves are Ge by 0.42 Å, Ge by 0.42 Å and Ge by 0.41 Å. The largest moments, in μB, are 0.16 on Ge and 0.14 on Ge.", "nearest_atoms_Å": ["Sb 0.59 -0.59 -0.59", "Ge -1.77 -0.58 1.77", "Ge -1.74 1.88 -0.54", "Ge 0.55 1.88 1.75", "Ge 2.26 -2.28 0.60", "Ge 2.27 0.60 -2.27", "Ge -0.60 -2.28 -2.26"]}, "Bader_charges_and_volumes_in_HSE06": "Sb +0.10 e and 30.3 Å³", "elastic_dipole_eV": {"HSE06": [-5.4, -1.8, -5.4, -0.3, -4.2, 0.3], "DD-r²SCAN": [-5.0, -1.5, -5.0, -0.5, -4.0, 0.5], "r²SCAN": [-5.0, -1.7, -5.0, -0.5, -3.8, 0.5]}, "relaxation_volume_Å3": {"HSE06": -9.3, "DD-r²SCAN": -8.3, "r²SCAN": -8.6}, "relaxation_volume_with_the_Fermi_level_at_the_conduction_band_Å3": {"HSE06": -25.5, "DD-r²SCAN": -23.8, "r²SCAN": -23.5}, "slopes_of_the_formation_energy": {"meV_per_%_of_biaxial_strain": {"(0 0 1), (1 0 0)": {"HSE06": 34, "DD-r²SCAN": 30, "r²SCAN": 32}, "(0 1 0)": {"HSE06": 95, "DD-r²SCAN": 90, "r²SCAN": 87}}, "meV_per_%_of_strain_under_uniaxial_stress": {"[1 1 0], [0 1 -1]": {"HSE06": 13, "DD-r²SCAN": 10, "r²SCAN": 11}, "[1 -1 0], [0 1 1]": {"HSE06": 20, "DD-r²SCAN": 19, "r²SCAN": 20}, "[1 0 -1]": {"HSE06": 4, "DD-r²SCAN": 3, "r²SCAN": 5}, "[1 0 1]": {"HSE06": 89, "DD-r²SCAN": 85, "r²SCAN": 81}}}}], "levels": [{"transition": "(0/-1)", "above_the_valence_band_eV": {"HSE06": 0.18, "DD-r²SCAN": 0.14}, "growth_of_its_distance_from_the_valence_band_meV_per_GPa": {"HSE06": 3, "DD-r²SCAN": 0, "r²SCAN": 0}, "growth_of_its_distance_from_the_conduction_band_meV_per_GPa": {"HSE06": 48, "DD-r²SCAN": 48, "r²SCAN": 47}}, {"transition": "(-1/-2)", "above_the_valence_band_eV": {"HSE06": 0.42, "DD-r²SCAN": 0.39}, "growth_of_its_distance_from_the_valence_band_meV_per_GPa": {"HSE06": -2, "DD-r²SCAN": -2, "r²SCAN": -1}, "growth_of_its_distance_from_the_conduction_band_meV_per_GPa": {"HSE06": 53, "DD-r²SCAN": 50, "r²SCAN": 47}}], "agreement_of_the_methods": "Each of the defect's volumes and slopes has 3 methods. Of the 19 that aren't close to zero, they agree on every sign, and their range is a median 11% of the largest size. With r²SCAN in a supercell of 440 sites with its own shape and k-point, the relaxation volume of the charge 0 is -10.7 Å³ against -8.4, which differs by 10% of the host's volume per atom. Its dipole's components change by up to 5.6 eV and its principal values by 1.5, of at most 11.5, so its shape and the slopes that follow from it aren't settled. With r²SCAN in a supercell of 440 sites with its own shape and k-point, the relaxation volume of the charge -1 is -9.7 Å³ against -8.5, which differs by 6% of the host's volume per atom. Its dipole's components change by up to 1.2 eV and its principal values by 1.1, of at most 5.9, so its shape and the slopes that follow from it aren't settled. With r²SCAN in a supercell of 440 sites with its own shape and k-point, the relaxation volume of the charge -2 is -9.8 Å³ against -8.6, which differs by 5% of the host's volume per atom. Its dipole's components change by up to 3.8 eV and its principal values by 0.7, of at most 8.7, so its shape and the slopes that follow from it aren't settled.", "series_in_HSE06": {"hydrostatic_pressure": {"volume_change_%": [-1.5, 0.0, 1.5], "pressure_GPa": [1.13, 0.0, -1.04], "band_gap_eV": [0.796, 0.74, 0.686], "charge_0": {"change_in_formation_energy_meV": [-74, 0, 54], "mean_distance_from_Sb_to_its_3_nearest_Ge_Å": [2.646, 2.655, 2.664], "mean_distance_from_an_empty_site_of_Ge_to_its_neighbours_Å": [2.116, 2.157, 2.2]}, "charge_-1": {"change_in_formation_energy_meV": [-70, 0, 52], "mean_distance_from_Sb_to_its_3_nearest_Ge_Å": [2.646, 2.656, 2.665], "mean_distance_from_an_empty_site_of_Ge_to_its_neighbours_Å": [2.08, 2.118, 2.155]}, "charge_-2": {"change_in_formation_energy_meV": [-73, 0, 55], "mean_distance_from_Sb_to_its_3_nearest_Ge_Å": [2.649, 2.659, 2.669], "mean_distance_from_an_empty_site_of_Ge_to_its_neighbours_Å": [2.025, 2.055, 2.087]}, "(0/-1)_above_the_valence_band_eV": [0.185, 0.181, 0.179], "(-1/-2)_above_the_valence_band_eV": [0.414, 0.417, 0.42]}, "biaxial_strain_on_(0 0 1)_unless_another_is_named": {"strain_%": [-2.0, -1.0, 0.0, 1.0, 2.0], "stress_GPa": [-3.05, -1.47, 0.0, 1.36, 2.62], "volume_change_per_unit_strain": 1.3, "band_gap_eV": [0.715, 0.735, 0.74, 0.598, 0.45], "rise_of_the_valence_top_beyond_its_mean_slope_meV": [101, 48, 0, 91, 179], "what_spin–orbit_coupling_would_add_to_that_rise_meV": [1, 0, 0, -35, -54], "charge_0": {"plane": ["(0 1 0)", "(0 1 0)", null, "(0 0 1)", "(0 0 1)"], "change_in_formation_energy_meV": [-402, -171, 0, -7, -45], "mean_distance_from_Sb_to_its_3_nearest_Ge_Å": [2.646, 2.651, 2.655, 2.664, 2.674], "mean_distance_from_an_empty_site_of_Ge_to_its_neighbours_Å": [2.09, 2.123, 2.157, 2.193, 2.23]}, "charge_-1": {"change_in_formation_energy_meV": [-355, -142, 0, -68, -169], "mean_distance_from_Sb_to_its_3_nearest_Ge_Å": [2.652, 2.653, 2.656, 2.667, 2.677], "mean_distance_from_an_empty_site_of_Ge_to_its_neighbours_Å": [2.059, 2.09, 2.118, 2.157, 2.196]}, "charge_-2": {"plane": ["(0 1 0)", "(0 1 0)", null, "(0 0 1)", "(0 0 1)"], "change_in_formation_energy_meV": [-458, -209, 0, -172, -366], "mean_distance_from_Sb_to_its_3_nearest_Ge_Å": [2.641, 2.65, 2.659, 2.668, 2.677], "mean_distance_from_an_empty_site_of_Ge_to_its_neighbours_Å": [2.008, 2.031, 2.055, 2.084, 2.111]}, "(0/-1)_above_the_valence_band_eV": [0.228, 0.21, 0.181, 0.12, 0.057], "(-1/-2)_above_the_valence_band_eV": [0.314, 0.35, 0.417, 0.313, 0.219]}, "uniaxial_stress_along_[1 1 0]_unless_another_is_named": {"strain_%": [-1.0, 0.0, 1.0], "stress_GPa": [-1.42, 0.0, 1.35], "volume_change_per_unit_strain": 0.64, "band_gap_eV": [0.639, 0.74, 0.616], "rise_of_the_valence_top_beyond_its_mean_slope_meV": [68, 0, 44], "what_spin–orbit_coupling_would_add_to_that_rise_meV": [-27, 0, -12], "charge_0": {"direction": ["[1 0 1]", null, "[1 -1 0]"], "change_in_formation_energy_meV": [-151, 0, -18], "mean_distance_from_Sb_to_its_3_nearest_Ge_Å": [2.647, 2.655, 2.656], "mean_distance_from_an_empty_site_of_Ge_to_its_neighbours_Å": [2.142, 2.157, 2.171]}, "charge_-1": {"direction": ["[1 -1 0]", null, "[1 1 0]"], "change_in_formation_energy_meV": [-132, 0, -53], "mean_distance_from_Sb_to_its_3_nearest_Ge_Å": [2.649, 2.656, 2.657], "mean_distance_from_an_empty_site_of_Ge_to_its_neighbours_Å": [2.102, 2.118, 2.133]}, "charge_-2": {"direction": ["[1 0 1]", null, "[1 0 -1]"], "change_in_formation_energy_meV": [-238, 0, -89], "mean_distance_from_Sb_to_its_3_nearest_Ge_Å": [2.651, 2.659, 2.659], "mean_distance_from_an_empty_site_of_Ge_to_its_neighbours_Å": [2.041, 2.055, 2.066]}, "(0/-1)_above_the_valence_band_eV": [0.201, 0.181, 0.147], "(-1/-2)_above_the_valence_band_eV": [0.31, 0.417, 0.381]}}, "run_times": ["r²SCAN relaxation and search for lower states of the perfect supercell, in the DFT code, 2 runs (256 to 440 atoms): 252 to 864 s each on 32 vCPUs (AMD EPYC).", "r²SCAN relaxation, in the DFT code, 4 runs (255 atoms): 442 to 1,676 s each on 32 vCPUs (AMD EPYC 9755).", "HSE06 relaxation and search for lower states of the perfect supercell, in the DFT code (256 atoms): 84 s on one H200.", "HSE06 relaxation and search for lower states, in the DFT code, 3 runs (255 atoms): 106 to 124 s each on one H100.", "HSE06 relaxations and searches for lower states under strain of the perfect supercell, in the DFT code, 7 runs (256 atoms): 146 to 286 s each on one H200.", "HSE06 relaxations and searches for lower states under strain, in the DFT code, 3 runs (255 atoms): 744 to 829 s each on one H100.", "r²SCAN relaxation, in the DFT code (255 atoms): 1,323 s on 16 vCPUs (Intel Xeon 6975P-C).", "HSE06 relaxation, in the DFT code, 2 runs (255 atoms): 42 to 57 s each on one H100.", "DD-r²SCAN relaxation and search for lower states of the perfect supercell, in the DFT code (256 atoms): 108 s on one H200.", "DD-r²SCAN relaxation and search for lower states, in the DFT code, 3 runs (255 atoms): 128 to 148 s each on one H100.", "r²SCAN relaxation and search for lower states, in the DFT code, 6 runs (255 to 439 atoms): 1,023 to 3,655 s each on 32 vCPUs (AMD EPYC, AMD EPYC 9755, Intel Xeon 6975P-C).", "r²SCAN relaxation and search for lower states, in the DFT code, in which at least one calculation stopped for want of memory, 2 runs: 1,599 to 2,445 s each on 32 vCPUs (AMD EPYC 9755)."]}